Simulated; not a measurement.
{"series": "Co on In's site in different crystals", "what_changes": "the host, in order of its band gap", "about": "These values are gathered from the members' own records, and the series may have further members that aren't given here. A pair of members is compared in the methods that have both. The methods disagree on it if two put it in opposite orders, each by more than any stated margin, and it's otherwise too close to tell if one is within that margin. Signs are counted likewise. A percentage is null where the mean size is within the margin. Agreement between methods doesn't show that they're right.", "quantities": [{"quantity": "the donor level, at which it stops being positive, in eV below the conduction-band bottom", "methods_and_checks": ["Each member is one guest atom in a supercell at one k-point, corrected for the cell's size, and usually by a larger cell in r²SCAN, which in narrow gaps has four. With VASP its structures were searched for in PBEsol and relaxed in r²SCAN, with rVV10 where that is named. The hybrids HSE06 and DD-RSH-CAM, in our DFT code, start mainly from those and from each other's, and r²SCAN's levels are set against HSE06's band edges, so the three aren't independent. Spin–orbit coupling is left out. Where an element has several sites, members may be on different ones. A value that isn't settled is left out, and the members' own records have further doubts. On 104 measured levels r²SCAN was 14% of the gap off on average, which passed our mark. It missed on 3d metals on a site and in Ge. On 105 measured levels HSE06 was 13% of the gap off on average, which passed our mark. It missed on 3d metals on a site, on interstitials and in Ge. On 98 measured levels DD-RSH-CAM was 16% of the gap off on average, which passed our mark. It missed on 3d metals on a site, on interstitials, in Ge, on single acceptors, on interstitial hydrogen and on 3d metals. The tests of the method as it's run here weren't blind: the calculation, and our rules for which values count, were refined after results on those cases had been seen, though nothing was fitted to them. In earlier blind tests against measurement, all three passed our mark on hydrogen and missed it on single donors, and r²SCAN passed it on 3d metals and missed it on single acceptors. A level in the gap is never negative, so the tally of signs says nothing here."], "members": [{"member": "InN (P6_3mc)", "note": "None was found in DD-RSH-CAM. It isn't settled in r²SCAN.", "HSE06": 0.59}, {"member": "InSb (F-43m)", "note": "None is counted, though there may be one, in each method."}, {"member": "InAs (F-43m)", "note": "None is counted, though there may be one, in each method."}, {"member": "In3AlAs4 (P-43m)", "note": "None was found in r²SCAN+rVV10. None is counted, though there may be one, in HSE06 and DD-RSH-CAM. It has no larger supercell."}, {"member": "InP (F-43m)", "note": "It is (+2/0) in r²SCAN+rVV10. None was found in HSE06. None is counted, though there may be one, in DD-RSH-CAM.", "r²SCAN+rVV10": 1.4}, {"member": "In2O3 (Ia-3)", "note": "It isn't settled in DD-RSH-CAM.", "r²SCAN": 1.1, "HSE06": 1.73}, {"member": "ZnInGaO4 (R3m)", "note": "It isn't settled in DD-RSH-CAM.", "r²SCAN": 1.87, "HSE06": 2.42}, {"member": "InAlP2 (P-4m2)", "note": "None was found in HSE06. It isn't settled in DD-RSH-CAM.", "r²SCAN": 2.12}, {"member": "InAl3P4 (P-43m)", "note": "It isn't settled in DD-RSH-CAM.", "r²SCAN": 2.02, "HSE06": 2.34}, {"member": "InAl7N8 (Cm)", "r²SCAN": 3.39, "HSE06": 4.03, "DD-RSH-CAM": 4.76}], "agreement": {"margin": 0.05, "all methods": {"on_each_member's_sign": {"agree": 4, "disagree": 0}, "on_each_pair's_order": {"agree": 5, "disagree": 1}}, "r²SCAN against HSE06": {"on_each_member's_sign": {"agree": 4, "disagree": 0}, "on_each_pair's_order": {"agree": 5, "disagree": 1}, "mean_difference": -0.535, "mean_absolute_difference_as_percent_of_the_mean_size": 20.3, "mean_absolute_difference_in_changes_between_members_as_percent_of_their_mean_size": 14.9}}}, {"quantity": "the acceptor level, at which it turns negative, in eV above the valence-band top", "methods_and_checks": ["Each member is one guest atom in a supercell at one k-point, corrected for the cell's size, and usually by a larger cell in r²SCAN, which in narrow gaps has four. With VASP its structures were searched for in PBEsol and relaxed in r²SCAN, with rVV10 where that is named. The hybrids HSE06 and DD-RSH-CAM, in our DFT code, start mainly from those and from each other's, and r²SCAN's levels are set against HSE06's band edges, so the three aren't independent. Spin–orbit coupling is left out. Where an element has several sites, members may be on different ones. A value that isn't settled is left out, and the members' own records have further doubts. On 104 measured levels r²SCAN was 14% of the gap off on average, which passed our mark. It missed on 3d metals on a site and in Ge. On 105 measured levels HSE06 was 13% of the gap off on average, which passed our mark. It missed on 3d metals on a site, on interstitials and in Ge. On 98 measured levels DD-RSH-CAM was 16% of the gap off on average, which passed our mark. It missed on 3d metals on a site, on interstitials, in Ge, on single acceptors, on interstitial hydrogen and on 3d metals. The tests of the method as it's run here weren't blind: the calculation, and our rules for which values count, were refined after results on those cases had been seen, though nothing was fitted to them. In earlier blind tests against measurement, all three passed our mark on hydrogen and missed it on single donors, and r²SCAN passed it on 3d metals and missed it on single acceptors. A level in the gap is never negative, so the tally of signs says nothing here."], "members": [{"member": "InN (P6_3mc)", "note": "None was found in HSE06 and DD-RSH-CAM. None is counted, though there may be one, in r²SCAN."}, {"member": "InAs (F-43m)", "note": "It isn't settled in HSE06 and DD-RSH-CAM.", "r²SCAN+rVV10": 0.12}, {"member": "In3AlAs4 (P-43m)", "note": "It isn't settled in HSE06 and DD-RSH-CAM. It has no larger supercell.", "r²SCAN+rVV10": 0.22}, {"member": "InP (F-43m)", "note": "A spread carrier makes it less sure in HSE06. It isn't settled in DD-RSH-CAM.", "r²SCAN+rVV10": 0.19, "HSE06": 0.15}, {"member": "In2O3 (Ia-3)", "note": "None is counted, though there may be one, in r²SCAN. It isn't settled in DD-RSH-CAM.", "HSE06": 1.89}, {"member": "ZnInGaO4 (R3m)", "note": "It isn't settled in DD-RSH-CAM.", "r²SCAN": 2.62, "HSE06": 2.05}, {"member": "InAlP2 (P-4m2)", "note": "It isn't settled in DD-RSH-CAM.", "r²SCAN": 0.6, "HSE06": 0.31}, {"member": "InAl3P4 (P-43m)", "note": "It isn't settled in DD-RSH-CAM.", "r²SCAN": 0.67, "HSE06": 0.3}, {"member": "InAl7N8 (Cm)", "r²SCAN": 2.46, "HSE06": 2.08, "DD-RSH-CAM": 2.46}], "agreement": {"margin": 0.05, "all methods": {"on_each_member's_sign": {"agree": 5, "disagree": 0}, "on_each_pair's_order": {"agree": 4, "disagree": 0, "too_close_to_tell": 2}}, "r²SCAN against HSE06": {"on_each_member's_sign": {"agree": 4, "disagree": 0}, "on_each_pair's_order": {"agree": 4, "disagree": 0, "too_close_to_tell": 2}, "mean_difference": 0.403, "mean_absolute_difference_as_percent_of_the_mean_size": 34.0, "mean_absolute_difference_in_changes_between_members_as_percent_of_their_mean_size": 12.0}}}, {"quantity": "formation energy from the elements at 0 K, with the Fermi level in mid-gap, in eV", "methods_and_checks": ["The guest comes from its element at 0 K, and any atom that it replaces returns to its own, so no compound limits their chemical potentials. The Fermi level is in the middle of HSE06's gap, and each method has its own lowest charge there. The elements have r²SCAN's structures and magnetic orders in each method, but for weak moments and moves worth under 0.05 eV, and any change that r²SCAN found in a larger supercell is added in each. Unless it's noted otherwise, the r²SCAN and rev-vdW-DF2 values are VASP's, shifted by our DFT code's difference from it on single points in r²SCAN. The HSE06 value comes from the same code and supercells as its levels, with no dispersion forces. The rev-vdW-DF2 value comes from single points in VASP on r²SCAN's structures and spins, at each charge within 0.5 eV of the lowest in r²SCAN. HSE06's and rev-vdW-DF2's formation energies haven't been checked against measurements."], "members": [{"member": "InN (P6_3mc)", "note": "The charge in mid-gap is +1 in r²SCAN, 0 in HSE06, +2 in rev-vdW-DF2. HSE06's value rests on elemental Co, and a hybrid is poorly suited to a magnetic metal.", "r²SCAN": 1.37, "HSE06": 1.09, "rev-vdW-DF2": 0.99}, {"member": "InSb (F-43m)", "r²SCAN+rVV10": 1.7, "rev-vdW-DF2": 1.6}, {"member": "InAs (F-43m)", "r²SCAN+rVV10": 1.77, "rev-vdW-DF2": 1.75}, {"member": "In3AlAs4 (P-43m)", "note": "It has no larger supercell.", "r²SCAN+rVV10": 1.69, "rev-vdW-DF2": 1.68}, {"member": "InP (F-43m)", "note": "HSE06's value rests on elemental Co, and a hybrid is poorly suited to a magnetic metal.", "r²SCAN+rVV10": 1.36, "HSE06": 0.51, "rev-vdW-DF2": 1.32}, {"member": "In2O3 (Ia-3)", "note": "The charge in mid-gap is +1 in r²SCAN, 0 in HSE06, +1 in rev-vdW-DF2. HSE06's value rests on elemental Co, and a hybrid is poorly suited to a magnetic metal.", "r²SCAN": 1.96, "HSE06": 1.51, "rev-vdW-DF2": 1.57}, {"member": "ZnInGaO4 (R3m)", "note": "HSE06's value rests on elemental Co, and a hybrid is poorly suited to a magnetic metal.", "r²SCAN": 2.19, "HSE06": 1.44, "rev-vdW-DF2": 1.93}, {"member": "InAlP2 (P-4m2)", "note": "HSE06's value rests on elemental Co, and a hybrid is poorly suited to a magnetic metal.", "r²SCAN": 1.13, "HSE06": 0.29, "rev-vdW-DF2": 1.21}, {"member": "InAl3P4 (P-43m)", "note": "HSE06's value rests on elemental Co, and a hybrid is poorly suited to a magnetic metal.", "r²SCAN": 1.26, "HSE06": 0.4, "rev-vdW-DF2": 1.35}, {"member": "InAl7N8 (Cm)", "note": "The charge in mid-gap is 0 in r²SCAN, −1 in HSE06, 0 in rev-vdW-DF2. HSE06's value rests on elemental Co, and a hybrid is poorly suited to a magnetic metal.", "r²SCAN": 0.87, "HSE06": -0.04, "rev-vdW-DF2": 1.15}], "agreement": {"margin": 0.1, "all methods": {"on_each_member's_sign": {"agree": 9, "disagree": 0, "too_close_to_tell": 1}, "on_each_pair's_order": {"agree": 17, "disagree": 4, "too_close_to_tell": 6}}, "HSE06 against rev-vdW-DF2": {"on_each_member's_sign": {"agree": 6, "disagree": 0, "too_close_to_tell": 1}, "on_each_pair's_order": {"agree": 14, "disagree": 4, "too_close_to_tell": 3}, "mean_difference": -0.617, "mean_absolute_difference_as_percent_of_the_mean_size": 47.5, "mean_absolute_difference_in_changes_between_members_as_percent_of_their_mean_size": 160.0}, "r²SCAN against rev-vdW-DF2": {"on_each_member's_sign": {"agree": 6, "disagree": 0}, "on_each_pair's_order": {"agree": 11, "disagree": 3, "too_close_to_tell": 1}, "mean_difference": 0.0967, "mean_absolute_difference_as_percent_of_the_mean_size": 18.0, "mean_absolute_difference_in_changes_between_members_as_percent_of_their_mean_size": 83.6}, "r²SCAN+rVV10 against rev-vdW-DF2": {"on_each_member's_sign": {"agree": 4, "disagree": 0}, "on_each_pair's_order": {"agree": 3, "disagree": 0, "too_close_to_tell": 3}, "mean_difference": 0.0425, "mean_absolute_difference_as_percent_of_the_mean_size": 2.7, "mean_absolute_difference_in_changes_between_members_as_percent_of_their_mean_size": 21.2}}}]}